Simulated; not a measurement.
{"formula": "SrAu5", "space_group": "R32", "property": "plasma frequency and Fermi velocity", "method": {"name": "r²SCAN", "program": "The DFT code and BoltzTraP2 26.3.1", "known_error": "In our tests on 28 metals, its plasma frequencies missed the measured ones by 13% in the median and were mostly too high, most of all in the magnets Fe and FeSn, at 1.7 and 2.6 times the measured."}, "notes": ["BoltzTraP2 interpolated the bands from 202 irreducible k-points. The sums over the Fermi surface are at 300 K, without spin–orbit coupling. The plasma frequency is Drude's, unscreened. All electrons are taken to have one mean free path λ, which isn't calculated. Correlations that make electrons heavier are left out."], "caution": "The crystal's structure or ground state is in some doubt; see the notes after the results.", "structure": {"cell": {"a": 6.278, "c": 11.672}, "sites": [["Sr", "3a", 0, 0, 0], ["Au", "6c", 0, 0, 0.2936], ["Au", "9e", 0.7434, 0, 0.5]], "relaxed_in": "r²SCAN", "starting_structure": "a guess, made by putting other elements into another crystal's structure, and relaxing or resizing it with learned potentials"}, "values": {"plasma_frequency_eV": 4.55, "rms_fermi_velocity_1e5_m_per_s": 8.24, "resistivity_times_mean_free_path_1e-16_ohm_m2": 20.2, "lowest_plasma_frequency_eV": 4.14, "highest_plasma_frequency_eV": 5.27, "resistivity_times_mean_free_path_along_best_axis_1e-16_ohm_m2": 15.3, "resistivity_times_mean_free_path_along_worst_axis_1e-16_ohm_m2": 24.0}, "ground_state": {"method": "r²SCAN", "program": "dft", "energy_above_hull_meV_per_atom": 175, "magnetic_order": "none"}, "notes_on_the_results": {"notes": ["The plasma frequency is 4.14 eV in the ab plane and 5.27 along c, with a root mean square of 4.55. On their own k-mesh, these sums have 0.26 states per eV and atom at the Fermi level.", "The resistivity times λ is 24.0 × 10⁻¹⁶ Ω m² in the ab plane and 15.3 along c, with a harmonic mean of 20.2.", "The remaining notes are on the crystal's structure and ground state.", "The crystal's relaxation moved far from the starting structure.", "The crystal lies 175 meV per atom above another structure of this formula, a measured one (COD 1510572) in space group P6/mmm."]}, "run_times": {"this_property": ["r²SCAN single point with band energies, 2 runs (6 atoms, 400 k-points): 58 s (bands at 202 k-points) and 66 s (bands at 77 k-points) on 4 vCPUs (Intel Xeon).", "r²SCAN single point with band energies (6 atoms, 400 k-points, bands at 320 k-points): 22 s on 16 vCPUs (Intel Xeon).", "BoltzTraP2, band interpolation and Boltzmann transport, 2 runs (6 atoms, 4 bands): 11 s (77 irreducible k-points) and 12 s (202 irreducible k-points) on 4 vCPUs (AMD EPYC).", "Together these used 16 vCPU-minutes."]}}